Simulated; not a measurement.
{"formula": "Sr2TaVO6", "space_group": "P2_1/c", "property": "electric field gradients and quadrupole couplings", "method": {"name": "r²SCAN+U (U = 1 eV on V)", "program": "dft", "known_error": "In our tests on 74 crystals, none a known magnet or with a U, 83 quadrupole couplings lay typically 10% from the measured ones, but small ones can be far off, and in four salts with nearly degenerate d orbitals Fe's Mössbauer splittings were mostly 1.6 to 3 times too large."}, "notes": ["The gradients are for atoms at rest. Vzz is the tensor's principal value of largest size. A coupling is the size of eQVzz/h, for the isotope's tabulated quadrupole moment Q (Stone, IAEA, INDC(NDS)-0833, 2021). A site's number counts its element's sites in the structure's order.", "Spin–orbit coupling is left out, which can move the gradients at and beside Ta. In our tests it moved some heavy elements' by next to nothing, and Bi's in Bi₂Se₃ by over half.", "The gradients are those of the magnetic state, whose order, uneven filling of the orbitals or slight distortion can give a site a gradient or an asymmetry that the structure's symmetry forbids. Where it makes a site's atoms differ, the largest is given. An NQR line leaves out the hyperfine field of that order, which would split it.", "The remaining notes are on the crystal's structure and ground state.", "The crystal's structure is within 0.1 Å of space group C2/m.", "In our tests on oxides, the gap in r²SCAN with a U missed measured ones by 0.5 eV on average, and was about as often too wide as too narrow.", "r²SCAN+U can choose the wrong magnetic order, or give one to a crystal that really has none."], "caution": "The crystal's structure or ground state is in some doubt; see the notes after the results.", "structure": {"cell": {"a": 5.646, "b": 5.62, "c": 9.67, "beta": 125.68}, "sites": [["Sr", "4e", 0.2483, 0.0015, 0.7503], ["Ta", "2a", 0, 0, 0], ["V", "2d", 0.5, 0, 0.5], ["O", "4e", 0.2188, 0.2524, 0.4762], ["O", "4e", 0.2292, 0.7483, 0.4773], ["O", "4e", 0.2949, 0.0009, 0.2504]], "relaxed_in": "r²SCAN+U (U = 1 eV on V)", "starting_structure": "a calculated one from the Alexandria database"}, "values": {"sites": {"Sr": {"Vzz_1e21_V_per_m2": -1.68, "asymmetry": 0.26, "isotope": "87Sr", "quadrupole_coupling_size_MHz": 12.4, "highest_NQR_line_MHz": 2.06}, "Ta": {"Vzz_1e21_V_per_m2": -11.5, "asymmetry": 0.54, "isotope": "181Ta", "quadrupole_coupling_size_MHz": 884, "highest_NQR_line_MHz": 184}, "V": {"Vzz_1e21_V_per_m2": -8.9, "asymmetry": 0.14, "Vzz_axis": "towards a neighbouring O", "isotope": "51V", "quadrupole_coupling_size_MHz": 11.2, "highest_NQR_line_MHz": 2.39}, "O1": {"Vzz_1e21_V_per_m2": 1.39, "asymmetry": 0.09, "isotope": "17O", "quadrupole_coupling_size_MHz": 0.86, "highest_NQR_line_MHz": 0.258}, "O2": {"Vzz_1e21_V_per_m2": 2.25, "asymmetry": 0.71, "isotope": "17O", "quadrupole_coupling_size_MHz": 1.39, "highest_NQR_line_MHz": 0.386}, "O3": {"Vzz_1e21_V_per_m2": 1.78, "asymmetry": 0.58, "isotope": "17O", "quadrupole_coupling_size_MHz": 1.1, "highest_NQR_line_MHz": 0.313}}}, "ground_state": {"method": "r²SCAN+U", "program": "dft", "energy_above_hull_meV_per_atom": 0, "magnetic_order": "antiferromagnetic"}, "notes_on_the_results": {"notes": ["Among the atoms of V, Vzz lies along several different directions.", "By Löwdin's projections, V's d orbitals hold 3.26 electrons, and dxy + dx²−y² − (dxz + dyz)/2 − dz² is −0.70, with z along the axis of Vzz. These counts move charge from anions to cations, so they compare only between sites with like neighbours, and to about 0.03 electron. A positive imbalance makes Vzz more positive, but uneven p orbitals, which aren't counted, often outweigh it.", "The remaining notes are on the crystal's structure and ground state.", "The electrons with a U may settle in several states, and this is the lowest that a search found in this cell."]}, "run_times": {"this_property": ["r²SCAN+U single point with electric field gradients (40 atoms, 75 k-points, spin-polarised): 51 s on 16 vCPUs (Intel Xeon).", "r²SCAN+U single point (40 atoms, 75 k-points, spin-polarised): 1.9 min on 16 vCPUs (Intel Xeon).", "Together these used 44 vCPU-minutes."]}}